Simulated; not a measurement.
{"fragment": "P2", "formula": "P2", "face": "RuAl(100)", "about": "Part of a survey of atoms and small clusters of C, B, Si and P, some with N or O, which a precursor or co-reactant might leave in the thermal atomic layer deposition of RuAl on itself. The slab was cut from the crystal at rev-vdW-DF2's lattice (a = 2.993 Å), and is 8.8 Å thick, with its lowest 57% of atoms held and Al outermost. In rev-vdW-DF2 it had the lowest surface energy of 8 endings of 5 low-index faces that aren't polar, each in its smallest cell, at chemical potentials midway between those of the film's equilibria with its two neighbouring solids. In rev-vdW-DF2's tests of this slab with Cl, CO and an adatom, a finer k-mesh than the energies' moved an energy of adsorption by up to 0.02 eV (0.9%), a wider cell (where the site was the same) by 0.02 eV (0.9%), and more held layers by 0.02 eV (1.2%), where the percentages are of those energies' mean size.", "method": "Plane-wave PAW DFT. rev-vdW-DF2 made the structures and vibrations, from starts that learned potentials proposed, and r²SCAN+rVV10, optB88-vdW and RPBE are single points on those structures. optB88-vdW is close kin to rev-vdW-DF2, so their agreement shows little, and RPBE has no dispersion, so it binds large fragments too weakly. A star marks what is adsorbed. Each fragment is alone in its cell on a clean face, where a film that grows is crowded and rough. Energies are electronic, with no zero-point energy unless they say so. The slab is Al48Ru36, with its lowest 48 atoms held, in a cell of 1.07 nm² by 25 Å, with a dipole correction. Its k-mesh is 2×2 shifted for structures and 3×3 for energies, which are extrapolated from a Gaussian smearing of 0.2 eV. Each energy had a search for lower electronic states. rev-vdW-DF2's also tested for a magnet, and the other methods have spin only where it found one. Free molecules and solids were relaxed in rev-vdW-DF2 too, in cells and meshes of their own, and each method has one cutoff for them and the slab. Atoms count as bonded within 1.22 times the sum of their covalent radii plus 0.1 Å, and hollows of different stacking aren't told apart. Wavenumbers are with the slab held still, so by the reduced mass the stretch of a bond to one of its atoms is too low, by up to about half where that atom is much the lighter.", "search": "The learned potential PET-MAD relaxed 40 starts, which were made by docking it at random sites. It then tried 16 changes to the lowest. Another learned potential relaxed 48 more starts. DFT relaxed 3 of the proposed structures.", "known_errors": ["Against 9 binding energies of H, O and small molecules on Ru, Rh and Ir, derived from measurements, the mean absolute error was 0.33 eV (29% of the mean size) in rev-vdW-DF2, 0.49 (43%) in r²SCAN+rVV10, 0.33 (29%) in optB88-vdW and 0.29 (25%) in RPBE. In rev-vdW-DF2, all of them were too strong. RPBE's error is mostly that of NH₃ and two alkanes, which it binds too weakly or not at all. In rev-vdW-DF2, 7 differences between them of over 0.2 eV (0.61 on average) were 25% off, and 100% had the right sign. So rev-vdW-DF2 missed our pass mark (0.2 eV and 25%, with differences under 50% off and 85% right in sign). Trends between faces are barely tested. No measured case had a halogen, a precursor or a large ligand, or was on Mo or a compound.", "No measured case had B, Si, P, a bare cluster or a C–C scission, and the error in an energy of formation grows with each atom.", "A random 75 early fragments were searched again, about three times as hard and from another seed. In rev-vdW-DF2 that found a state over 0.1 eV lower (3% of a mean formation energy) in 6 of them, by at most 0.8 eV. The larger ones among them had had about 50 to 65 starts on PET-MAD, where later ones have 112."], "first_starts_that_became_something_else_on_PET-MAD": {"2 P*": 2}, "formation_energy_eV": {"reaction": "2 PH3(g) → P2* + 3 H2(g)", "rev-vdW-DF2": -1.5, "r²SCAN+rVV10": -1.31, "optB88-vdW": -1.51, "RPBE": -0.97, "range": "0.54 eV, 41% of their mean size (0.20 eV without RPBE)", "signs": "agree"}, "formation_energy_per_atom_eV": {"rev-vdW-DF2": -0.75, "r²SCAN+rVV10": -0.66, "optB88-vdW": -0.75, "RPBE": -0.49}, "in_rev-vdW-DF2": {"bonded": "P to 2 Al and 1 Ru; P to 2 Al", "bonds_to_the_slab_Å": {"P1–Al(s)": [2.34, 2.34], "P1–Ru(s)": [2.85], "P2–Al(s)": [2.41, 2.41]}, "own_bonds_Å": {"P1–P2": 2.23}, "bader_charge_e": -2.19, "bader_charges_e": {"P1": -1.14, "P2": -1.06}, "work_function_eV": {"clean": 3.36, "with_it": 4.17}, "d_band_centre_of_the_bonded_atoms_when_clean_eV": -1.24, "largest_move_of_a_slab_atom_Å": 0.15, "wavenumbers_cm-1": "83 203 212 259 293 411", "poses_and_their_eV_above_it_on_the_structures_mesh": [["P to 2 Al and 1 Ru; P to 2 Al", 0.0], ["P to 2 Al; P to 2 Al and 1 Ru", 0.0], ["P to 2 Al; P to 4 Al and 1 Ru", 0.05]], "structure_Å": "P1 0.00 0.00 1.58; P2 -1.82 1.21 2.02; Ru(s) -0.51 0.34 -1.21; Al(s) 1.62 0.83 0.11; Al(s) -0.14 -1.81 0.11; Al(s) -0.98 2.47 0.14; Al(s) -2.66 -0.04 0.14"}, "run_times": ["a search for a fragment's poses with the learned potential PET-MAD (86 atoms): 88 s on 16 vCPUs (AMD EPYC).", "relaxations with a learned potential, and not DFT (86 atoms): 3 s on one shared H100.", "rev-vdW-DF2 relaxation of a slab, 4 runs (84 to 86 atoms): 28 to 280 s each on 16 vCPUs (AMD EPYC, Intel Xeon).", "rev-vdW-DF2 single point on a slab, with a search for lower electronic states, 3 runs (84 to 86 atoms): 19 to 257 s each on 16 vCPUs (AMD EPYC, Intel Xeon).", "r²SCAN+rVV10 single point on a slab, with a search for lower electronic states, 2 runs (84 to 86 atoms): 89 to 146 s each on 16 vCPUs (AMD EPYC, Intel Xeon).", "optB88-vdW single point on a slab, with a search for lower electronic states, 2 runs (84 to 86 atoms): 42 to 72 s each on 16 vCPUs (AMD EPYC, Intel Xeon).", "RPBE single point on a slab, with a search for lower electronic states, 2 runs (84 to 86 atoms): 21 to 38 s each on 16 vCPUs (AMD EPYC).", "rev-vdW-DF2 force constants of an adsorbate by finite differences in the DFT code (86 atoms): 128 s on 16 vCPUs (AMD EPYC)."]}